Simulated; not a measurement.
{"formula": "Sr3MnSnO7", "space_group": "I4mm", "property": "infrared spectrum", "method": {"name": "r²SCAN+U (U = 1.7 eV on Mn), from the harmonic vibrations at Γ and the Born charges, with those charges from Berry phases, and with the electronic permittivity in PBEsol+U (U = 3.9 eV on Mn)", "program": "dft", "known_error": "In our tests of r²SCAN on 200 measured infrared and Raman lines of 41 crystals, half of the frequencies were within 1.6% and nine in ten within 7%, soft ones worst, but no intensity was compared with a measurement; none of those tests was on a magnet."}, "notes": ["By symmetry, the optical modes are 2B1, seen in Raman spectra alone; and 9A1 + 11E, seen in both Raman and infrared spectra.", "Only a few kinds of bond are examined in naming a mode's motion, so it may also stretch others.", "The magnetic order has less symmetry than the atoms, and the modes are averaged over its domains, so any splitting that it causes is left out.", "The lines are at their harmonic, transverse frequencies, and a negative one is imaginary. Stability away from Γ wasn't calculated. Intensities are areas, averaged over directions and for a mole of the formula as it's written. A relative one has the largest as 100, and is null where symmetry forbids the line. Brackets give the direction of the field that is absorbed. Only the main shares of the kinetic energy are given.", "The values leave out spin–orbit coupling.", "The remaining notes are on the crystal's structure and ground state.", "In our tests on oxides, the gap in r²SCAN with a U missed measured ones by 0.5 eV on average, and was about as often too wide as too narrow.", "r²SCAN+U can choose the wrong magnetic order, or give one to a crystal that really has none."], "caution": "Some of these results are doubtful; see the notes after them.", "values": {"infrared_active_lines": 20, "strongest_line_cm-1": null, "as_calculated_for_the_unstable_structure": {"strongest_line_cm-1": null, "its_intensity_km_per_mol": null, "total_intensity_km_per_mol": 14506, "highest_polar_longitudinal_frequency_cm-1": 853, "lines": [{"frequency_cm-1": -118, "symmetry": "E (⊥ c)", "relative_intensity": 100, "raman_active": true, "kinetic_energy": "O 51%, Mn 49%", "motion": "stretches Mn–O"}, {"frequency_cm-1": 91, "symmetry": "E (⊥ c)", "relative_intensity": 0, "raman_active": true, "kinetic_energy": "Sr 72%"}, {"frequency_cm-1": 99, "symmetry": "E (⊥ c)", "relative_intensity": 0, "raman_active": true, "kinetic_energy": "Sr 94%"}, {"frequency_cm-1": 127, "symmetry": "E (⊥ c)", "relative_intensity": 5, "raman_active": true, "kinetic_energy": "Sr 50%, Sn 27%, O 22%"}, {"frequency_cm-1": 158, "symmetry": "A1 (∥ c)", "relative_intensity": 2, "raman_active": true, "kinetic_energy": "Sr 64%, Sn 23%"}, {"frequency_cm-1": 161, "symmetry": "E (⊥ c)", "relative_intensity": 7, "raman_active": true, "kinetic_energy": "O 41%, Sr 31%, Mn 25%"}, {"frequency_cm-1": 176, "symmetry": "A1 (∥ c)", "relative_intensity": 3, "raman_active": true, "kinetic_energy": "Sr 82%"}, {"frequency_cm-1": 188, "symmetry": "A1 (∥ c)", "relative_intensity": 0, "raman_active": true, "kinetic_energy": "Sr 80%"}, {"frequency_cm-1": 196, "symmetry": "B1", "relative_intensity": null, "raman_active": true, "kinetic_energy": "O 100%"}, {"frequency_cm-1": 214, "symmetry": "E (⊥ c)", "relative_intensity": 0, "raman_active": true, "kinetic_energy": "O 98%"}, {"frequency_cm-1": 229, "symmetry": "A1 (∥ c)", "relative_intensity": 3, "raman_active": true, "kinetic_energy": "Mn 33%, O 28%, Sn 20%"}, {"frequency_cm-1": 246, "symmetry": "E (⊥ c)", "relative_intensity": 13, "raman_active": true, "kinetic_energy": "O 79%, Sn 20%"}, {"frequency_cm-1": 274, "symmetry": "E (⊥ c)", "relative_intensity": 0, "raman_active": true, "kinetic_energy": "O 91%"}, {"frequency_cm-1": 281, "symmetry": "E (⊥ c)", "relative_intensity": 0, "raman_active": true, "kinetic_energy": "O 96%"}, {"frequency_cm-1": 295, "symmetry": "B1", "relative_intensity": null, "raman_active": true, "kinetic_energy": "O 100%"}, {"frequency_cm-1": 299, "symmetry": "A1 (∥ c)", "relative_intensity": 17, "raman_active": true, "kinetic_energy": "O 63%, Sn 18%, Mn 17%"}, {"frequency_cm-1": 418, "symmetry": "A1 (∥ c)", "relative_intensity": 0, "raman_active": true, "kinetic_energy": "O 81%, Mn 17%"}, {"frequency_cm-1": 430, "symmetry": "E (⊥ c)", "relative_intensity": 3, "raman_active": true, "kinetic_energy": "O 93%"}, {"frequency_cm-1": 540, "symmetry": "A1 (∥ c)", "relative_intensity": 17, "raman_active": true, "kinetic_energy": "O 94%", "motion": "stretches Sn–O"}, {"frequency_cm-1": 608, "symmetry": "A1 (∥ c)", "relative_intensity": 1, "raman_active": true, "kinetic_energy": "O 85%", "motion": "stretches Mn–O"}, {"frequency_cm-1": 690, "symmetry": "A1 (∥ c)", "relative_intensity": 3, "raman_active": true, "kinetic_energy": "O 96%", "motion": "stretches Sn–O and Mn–O"}, {"frequency_cm-1": 830, "symmetry": "E (⊥ c)", "relative_intensity": 15, "raman_active": true, "kinetic_energy": "O 93%", "motion": "stretches Sn–O"}]}}, "structure": {"cell": {"a": 3.942, "c": 20.384}, "sites": [["Sr", "2a", 0, 0, 0], ["Sr", "2a", 0, 0, 0.1751], ["Sr", "2a", 0, 0, 0.3698], ["Mn", "2a", 0, 0, 0.5825], ["Sn", "2a", 0, 0, 0.7781], ["O", "2a", 0, 0, 0.4907], ["O", "2a", 0, 0, 0.6758], ["O", "2a", 0, 0, 0.8802], ["O", "4b", 0, 0.5, 0.0842], ["O", "4b", 0, 0.5, 0.277]], "relaxed_in": "r²SCAN+U (U = 1.7 eV on Mn)", "starting_structure": "a calculated one, made by putting other elements into a structure from the Materials Project or the Crystallography Open Database and relaxing it with the learned potential PET-OMat"}, "ground_state": {"method": "r²SCAN+U", "program": "dft", "energy_above_hull_meV_per_atom": 47, "magnetic_order": "antiferromagnetic"}, "notes_on_the_results": {"notes": ["HSE06 gave no electronic permittivity. The response to a field didn't converge with the k-points of our usual mesh, and no finer one was run. So PBEsol stood in for HSE06, with a U of 3.9 eV on Mn. In our tests PBEsol+U's value was 8 to 34% above HSE06's in seven magnets, and 81% in one with a narrow gap, so it doesn't compare well with another crystal's in HSE06.", "The mode at 118i cm⁻¹ would give the strongest line if its frequency were real. No line or strength counts as a value, since the structure is unstable.", "The Born charges, as means over directions and each element's atoms, are 2.49 for Sr, 6.12 for Mn, 4.40 for Sn and −2.57 for O. A line's dipole needn't follow from the mean Born charges, since their principal values run from 2.23 to 3.21 for Sr, from 3.86 to 7.25 for Mn and from −6.54 to −1.00 for O.", "An imaginary frequency means that in r²SCAN+U the crystal would distort along that vibration. Moving the atoms along the vibration at 118i cm⁻¹ would lower the space group to Cm, or further, depending on how its components are combined."]}, "run_times": {"this_property": ["r²SCAN+U finite-difference Γ-point phonons with their ground state (24 atoms, 128 k-points, spin-polarised): 18 min on 16 vCPUs (AMD EPYC).", "r²SCAN+U single point with Berry-phase polarisation, 31 runs (24 atoms, 7×7×7 k-mesh, spin-polarised): 36 s to 3.3 min each on 16 vCPUs, summing to 45 min.", "HSE06 single point (24 atoms, 32 k-points, spin-polarised): 67 s on 16 vCPUs (AMD EPYC).", "HSE06 DFPT permittivity and Born charges with their ground state (24 atoms, 32 k-points, spin-polarised): 52 min on 32 vCPUs (Intel Xeon).", "PBEsol+U single point, 12 runs (24 atoms, spin-polarised): from 10 s to 34 s (both of those: 32 k-points) on 4 vCPUs, summing to 3.2 min.", "PBEsol+U single point (24 atoms, 128 k-points, spin-polarised): 15 s on 16 vCPUs (AMD EPYC).", "PBEsol+U search for the lowest filling of the orbitals, 2 runs (24 atoms, 15 k-points, spin-polarised, light settings): 9 to 11 s each on 4 vCPUs.", "PBEsol+U single point with band energies, 2 runs (24 atoms, 128 k-points, spin-polarised): 18 s (bands at 9 k-points) and 30 s (bands at 79 k-points) on 16 vCPUs (AMD EPYC).", "PBEsol+U DFPT permittivity and Born charges with their ground state (24 atoms, 128 k-points, 360-point k-mesh for the density and further k-points of its own for the field's response, spin-polarised): 4.5 min on 32 vCPUs (Intel Xeon).", "Together these used 48 vCPU-hours."]}}